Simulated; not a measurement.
{"formula": "FeZnAl2", "space_group": "P4/mmm", "property": "magnetic ground state among collinear orders", "method": {"name": "r²SCAN", "program": "dft", "known_error": "On metals of V to Ni other than oxides and halides in our tests, it told rightly whether a magnet has a net moment or is an antiferromagnet in 82 of 96, made strong magnets' net moments 14% too large on average, and gave moments to 13 of 22 that have no magnetic order. Its competing phases and elements may have used any of our builds. Put on one zero, their energies agreed within 0.13 meV per atom in nine of ten, but about one magnetic run in fifty ended in another state."}, "notes": ["The moments are spins alone, and a site's is that within a sphere whose radius is about 0.4 of its atom's shortest bond.", "r²SCAN puts the magnetic metals Cr, Fe and Co too low in energy beside many of their compounds, so one that has been made can seem unstable, most of all where that element is among its competing phases.", "Plain r²SCAN's moments in the antiferromagnetic metals that we tested were about right where the measured ones are large, but 1 to 2 μB too high where those are about 2 μB or less. Plain r²SCAN also gives moments, small or large, to many metals that have no magnetic order."], "caution": "Some of these results are doubtful; see the notes after them.", "structure": {"cell": {"a": 2.999, "c": 5.867}, "sites": [["Fe", "1a", 0, 0, 0], ["Zn", "1b", 0, 0, 0.5], ["Al", "2h", 0.5, 0.5, 0.2256]], "relaxed_in": "r²SCAN", "starting_structure": "a calculated one from the Alexandria database"}, "values": {"magnetic_order": "antiferromagnetic", "kind_of_order_is_decided_in_this_method": true, "net_moment_μB_per_formula_unit": 0.0, "site_moments_μB": {"Fe": [1.31, -1.31]}, "list_of_orders": [{"order": "the ground state's order (spins opposed in all of the Fe–Fe pairs at 3.00 Å and none at 5.87 Å)", "energy_meV_per_magnetic_atom": -97}, {"order": "spins opposed in half of the Fe–Fe pairs at 3.00 Å and none at 5.87 Å", "energy_meV_per_magnetic_atom": -53}, {"order": "spins opposed in all of the Fe–Fe pairs at 3.00 Å and all at 5.87 Å (1.0 μB on Fe)", "energy_meV_per_magnetic_atom": -33}, {"order": "no moments", "energy_meV_per_magnetic_atom": 0}]}, "ground_state": {"method": "r²SCAN", "program": "dft", "energy_above_hull_meV_per_atom": 72}, "notes_on_the_results": {"notes": ["By their coarse meshes of k-points, the list's energies can be several meV off.", "Spins are opposed in all of the Fe–Fe pairs at 3.00 Å and in none at 4.24 Å. The spins form alternating (110) layers, 2.1 Å apart.", "This is the lowest state found from 23 collinear starts. The list's distances and energies, per Fe, are from rougher runs with fewer k-points, on one structure close to the final one. With the two compared states relaxed and with the full k-points, this state lies 74 meV per Fe below parallel spins. The list leaves out further states, from +47 up.", "In the relaxed state with parallel spins, an ion's moment is under half of its size here, so that difference isn't a coupling of the spins."]}}